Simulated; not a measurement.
{"formula": "Y2BeO4", "space_group": "Pnma", "property": "Seebeck coefficient against doping and temperature", "of": {"carriers": "electrons"}, "method": {"name": "Boltzmann equation at a constant relaxation time, on r²SCAN's bands with spin–orbit coupling", "program": "The DFT code and BoltzTraP2 26.3.1", "known_error": "In our only tests with gaps over 1 eV in r²SCAN, on three oxides and TiCoSb, whose gaps reach 2.2 eV, it fell short of all 14 measured coefficients, typically by a third. Our checks add no k-points between the lines that a note describes, so a value can occasionally be off by several times what they show, above all where many bands cross near an edge, as in a supercell."}, "notes": ["Each mass is that of one parabolic band with as many electrons and the same conductivity or Seebeck coefficient.", "The values without an axis are for grains of all orientations side by side.", "While one sign of carrier conducts, the coefficient depends on how the relaxation time changes with energy, and not on its length. The second set of values has scattering in proportion to the density of states, which in doped crystals missed measurements by more, nearly always falling short, and sometimes had the wrong sign.", "The highest power factor is sought among the dopings of 10¹⁷ to 10²¹ per cm³ that give the coefficient the carriers' own sign, and leave the Fermi level within 0.5 eV of the gap.", "Doping only moves the Fermi level in the static crystal's bands, which is crude at 10²¹ per cm³. Phonon drag and polarons are left out, and whether the crystal can be so doped or so heated isn't calculated.", "The remaining notes are on the crystal's structure and ground state.", "The gap in r²SCAN is typically 20 to 30% too narrow, by our tests."], "values": {"net_doping_per_cm3": [1e+18, 1e+19, 1e+20, 1e+21], "seebeck_coefficient_microvolt_per_K": {"300 K": [-416, -224, -75, -25], "600 K": [-507, -312, -136, -45], "900 K": [-564, -367, -182, -64]}, "seebeck_coefficient_with_scattering_by_density_of_states_microvolt_per_K": {"300 K": [-369, -180, -45, 27], "600 K": [-455, -260, -89, 22], "900 K": [-504, -308, -124, 13]}, "seebeck_coefficient_by_axis_microvolt_per_K": {"a": {"300 K": [-416, -224, -76, -32], "600 K": [-508, -312, -137, null], "900 K": [-566, -370, -186, null]}, "b": {"300 K": [-416, -225, -77, -30], "600 K": [-510, -314, -139, -55], "900 K": [-570, -373, -190, -77]}, "c": {"300 K": [-414, -223, -72, 4], "600 K": [-502, -306, -128, 3], "900 K": [-551, -353, -165, -7]}}, "conductivity_over_relaxation_time_1e18_per_ohm_m_s": {"300 K": [0.051, 0.51, 4.7, 29], "600 K": [0.048, 0.48, 4.5, 28], "900 K": [0.044, 0.44, 4.2, 27]}, "conductivity_over_relaxation_time_by_axis_1e18_per_ohm_m_s": {"a": {"300 K": [0.042, 0.41, 3.9, 26], "600 K": [0.039, 0.39, 3.7, 25], "900 K": [0.037, 0.37, 3.5, 24]}, "b": {"300 K": [0.068, 0.68, 6.4, 48], "600 K": [0.065, 0.65, 6.2, 46], "900 K": [0.061, 0.61, 5.9, 44]}, "c": {"300 K": [0.043, 0.43, 3.9, 15], "600 K": [0.04, 0.4, 3.6, 14], "900 K": [0.035, 0.35, 3.2, 13]}}, "fermi_level_above_the_conduction_band_bottom_eV": {"300 K": [-0.06, 0.01, 0.13, 0.49], "600 K": [-0.18, -0.05, 0.11, 0.47], "900 K": [-0.32, -0.13, 0.08, 0.45]}, "conductivity_mass_in_electron_masses": {"300 K": [0.55, 0.56, 0.6, 0.96], "600 K": [0.59, 0.59, 0.63, 0.99], "900 K": [0.63, 0.64, 0.67, 1.0]}, "seebeck_mass_in_electron_masses": {"300 K": [0.55, 0.55, 0.56, 0.83], "600 K": [0.56, 0.56, 0.57, 0.75], "900 K": [0.58, 0.58, 0.59, 0.73]}, "highest_power_factor_over_relaxation_time_1e10_W_per_m_K2_s": {"300 K": 3.1, "600 K": 8.3, "900 K": 15}, "doping_at_that_power_factor_per_cm3": {"300 K": 4e+19, "600 K": 1e+20, "900 K": 2e+20}, "seebeck_coefficient_at_that_power_factor_microvolt_per_K": {"300 K": -132, "600 K": -138, "900 K": -141}, "gap_of_these_bands_eV": 4.73}, "structure": {"cell": {"a": 10.402, "b": 3.535, "c": 9.884}, "sites": [["Y", "4c", 0.0902, 0.25, 0.1769], ["Y", "4c", 0.1165, 0.25, 0.5887], ["Be", "4c", 0.1951, 0.25, 0.8741], ["O", "4c", 0.0142, 0.25, 0.3853], ["O", "4c", 0.0467, 0.25, 0.8511], ["O", "4c", 0.2502, 0.25, 0.0176], ["O", "4c", 0.279, 0.25, 0.7446]], "relaxed_in": "r²SCAN", "starting_structure": "a measured one from the Crystallography Open Database"}, "ground_state": {"method": "r²SCAN", "program": "dft", "energy_above_hull_meV_per_atom": 29, "magnetic_order": "none"}, "notes_on_the_results": {"notes": ["The bands have a gap of 4.73 eV, against a gap of 4.73 eV without spin–orbit coupling.", "Within 0.3 eV of their bottom, the conduction bands have minima at Γ (one valley).", "The sums count the calculated bands' states within 1.2 eV of the band edges, with BoltzTraP2's limit on the Fermi function's argument (fd._FD_XMAX) set to 60. For the second set, our script finds the mean squared velocity at each energy in bins of 0.005 meV, on up to eight randomly shifted k-meshes.", "BoltzTraP2 interpolated the bands from 240 k-points that symmetry leaves distinct, and misses further points near the edges by about 1 meV. The crystal's lattice planes lie up to 10.4 Å apart, so each k-point near a band edge was put on a line of 12 across the zone, at right angles to those planes. As a check, the sums were repeated with lines of half as many, and with a Fourier series that is smoother from one line to the next, each time with other random shifts. That changes the given tables of Seebeck coefficients and conductivities by 5% or less, with a coefficient's size taken as at least 86 μV/K and at most 500. Any that it changes by over 5%, or doesn't give, is null, as is an axis's coefficient wherever its conductivity is. So is any mass or power factor that rests on one, or itself changes by over 10%, or whose best doping isn't settled."]}, "run_times": {"this_property": ["r²SCAN+SOC single point with band energies, 3 runs (28 atoms, 32 k-points): from 18 s (bands at 28 k-points) to 69 s (bands at 67 k-points) on 16 vCPUs, summing to 2.1 min.", "r²SCAN+SOC single point with band energies (28 atoms, 32 k-points, bands at 152 k-points): 3.5 min on 16 vCPUs (Intel Xeon).", "BoltzTraP2, band interpolation and Boltzmann transport, 3 runs (28 atoms, 24 bands): from 19 s (240 irreducible k-points) to 21 s (165 irreducible k-points) on 4 vCPUs (Intel Xeon), summing to 61 s.", "BoltzTraP2, band interpolation and search for valleys (28 atoms, 24 bands, 94 irreducible k-points): 3 s on 4 vCPUs (AMD EPYC).", "Together these used 95 vCPU-minutes."]}}